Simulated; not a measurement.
{"formula": "ZrB2", "space_group": "P6/mmm", "property": "relaxed structure and ground state", "method": {"name": "rVV10", "program": "VASP 6.6.1", "in_general": "The crystal is relaxed with density functional theory in VASP, a plane-wave PAW code, using rVV10, a nonlocal van der Waals functional, with spin. DFT starts from a learned potential's guess (PET-MAD or PET-OMat) where that lies near the starting structure, and from the starting structure too where the guess goes far. A few collinear magnetic orders are tried wherever a moment survives, and the relaxation keeps the starting symmetry unless such an order lowers it. All this is at 0 K, for perfectly ordered crystals, without zero-point energy, spin–orbit coupling or a Hubbard U. VASP gives the energies, forces and stresses, and our own optimiser moves the atoms and the cell, with the stress corrected for the finite cutoff."}, "structure": {"cell": {"a": 3.175, "c": 3.57}, "sites": [["Zr", "1a", 0, 0, 0], ["B", "2d", "1/3", "2/3", 0.5]], "relaxed_in": "rVV10", "starting_structure": "a measured one from the Crystallography Open Database", "before_relaxation": {"space_group": "P6/mmm", "cell": {"a": 3.165, "c": 3.52}, "sites": [["Zr", "1a", 0, 0, 0], ["B", "2d", "1/3", "2/3", 0.5]]}}, "values": {"volume_Å3_per_atom": 10.39, "density_g_per_cm3": 6.01, "formation_energy_eV_per_atom": -0.939, "band_gap_eV": 0.0, "magnetic_order": "none"}, "measured": ["Measured at an unlisted temperature: a = 3.165 Å and c = 3.520 Å (Inorganic Materials (USSR) 8, 669, 1972; COD 1510856). The relaxed volume is 2.1% larger."], "notes_on_the_results": {"notes": ["Relaxed ZrB₂: space group P6/mmm, 3 atoms in the primitive cell, 10.39 Å³ per atom, 6.01 g/cm³", "Neighbours: Zr has 12 B at 2.56 Å and 8 Zr (6 at 3.18 and 2 at 3.57 Å). B has 3 B at 1.83 Å and 6 Zr at 2.56 Å.", "Formation energy: −0.939 eV per atom, from hcp Zr (space group P6_3/mmc) and α-rhombohedral B (space group R-3m).", "Magnetism: no moments. No lower state came from starting with parallel spins.", "Band gap (rVV10): none, so it is a metal. Its electrons could fill whole bands, but these overlap the next by at least 1.34 eV. The density of states at the Fermi level, averaged over about 0.1 eV, is 0.09 per eV per atom."]}, "run_times": {"this_calculation": ["VASP, rVV10 single point, 3 runs (3 atoms, light settings): from 10 s (900 k-points) to 17 s (900 k-points, spin-polarised) on 16 vCPUs, summing to 39 s.", "The learned potential PET-OMat, finite-difference Hessian to precondition DFT's relaxation, 2 runs (3 atoms): 10 to 11 s each on 4 vCPUs (AMD EPYC).", "VASP, rVV10 relaxation, 2 runs (3 atoms, 3 steps): 32 s (648 k-points) and 70 s (4,335 k-points) on 16 vCPUs.", "VASP, rVV10 single point with band energies (3 atoms, 1,584 k-points, bands at 288 k-points): 28 s on 16 vCPUs (AMD EPYC).", "Together these used 46 vCPU-minutes."]}}